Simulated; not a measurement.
{"formula": "CaSb10O10S6", "space_group": "C2/c", "property": "point defect", "of": {"defect": "S vacancy", "site": ["S", "8f", 0.2043, 0.4836, 0.9742]}, "method": {"name": "DD-RSH-CAM supercell at one k-point, with the atoms held where r²SCAN left them after a search in PBEsol, and corrected for its size", "program": "VASP 6.6.1, with our DFT code for the band gap and the permittivities, and pydefect 0.10.1 for the correction", "known_error": "Seven anion vacancies' levels were 0.2 eV from measured ones on average."}, "notes": ["Only the nearest neighbours are listed, so longer bonds may be left out.", "In our tests on nine oxides of Zn, Cd or main-group metals, DD-RSH-CAM's gap was always wider than the measured one, by 0.7 eV on average. So this gap may be too wide, and levels may lie nearer one edge or both than is given.", "The remaining notes are on the crystal's structure and ground state.", "The gap in r²SCAN is typically 20 to 30% too narrow, by our tests."], "caution": "Some of these results are doubtful; see the notes after them.", "values": {"host_band_gap_eV": 2.89, "stable_charges": [2, 0], "further_charges_may_be_stable": true, "transition_levels": [{"charges": "+2/0", "above_valence_band_eV": 1.41, "below_conduction_band_eV": 1.48}]}, "structure": {"cell": {"a": 25.599, "b": 5.721, "c": 17.142, "beta": 117.58}, "sites": [["Ca", "4e", 0, 0.0513, 0.25], ["Sb", "8f", 0.0484, 0.4932, 0.9096], ["Sb", "8f", 0.0601, 0.056, 0.0836], ["Sb", "8f", 0.097, 0.3885, 0.7501], ["Sb", "8f", 0.1638, 0.1131, 0.4503], ["Sb", "8f", 0.2261, 0.4095, 0.1324], ["O", "8f", 0.0242, 0.1698, 0.4815], ["O", "8f", 0.0298, 0.3844, 0.1796], ["O", "8f", 0.0438, 0.1439, 0.6637], ["O", "8f", 0.0615, 0.2808, 0.8251], ["O", "8f", 0.0824, 0.2451, 0.3717], ["S", "8f", 0.1723, 0.0722, 0.3119], ["S", "8f", 0.1751, 0.2533, 0.6417], ["S", "8f", 0.2043, 0.4836, 0.9742]], "relaxed_in": "r²SCAN", "starting_structure": "a measured one from the Crystallography Open Database"}, "ground_state": {"method": "r²SCAN", "program": "our DFT code", "energy_above_hull_meV_per_atom": 0, "magnetic_order": "none"}, "notes_on_the_results": {"notes": ["The perfect crystal gains by a distortion that a defect or a carrier set off in another calculation, so it is probably unstable at 0 K, and these numbers are for the undistorted form.", "Charges from +2 to 0 were calculated, in a supercell of 108 atoms whose images lie 11.4 Å apart. There, at one mean-value k-point, away from Γ, VASP relaxed ten defect structures with PBEsol, and then, with r²SCAN, the best at each charge that the defect held. A relaxation stops, often at its first step in the second functional, once it is predicted to gain under 4 meV more in the first or 8 meV in the second, and that gain is counted. One that runs out of steps may have up to 50 meV left. The size correction (after Kumagai and Oba) uses a static permittivity taken as 15 to 26 by axis. In our DFT code's perturbation theory with r²SCAN a polar vibration is too near zero in frequency to fix the permittivity, and that vibration is taken as real and very soft. Of two sites it is on the one that is lowest at a charge of +2, by 0.10 eV in PBEsol. Its other charges were started only there, and on another site its levels may differ.", "VASP then ran DD-RSH-CAM on three of the defect's structures and on the perfect cell, with the atoms held. Those are the states that were stable in r²SCAN or might become so, and the hybrid hasn't tested any other charge. The valence-band top is the perfect cell's highest level, moved by r²SCAN's step from its k-point to the true top, and the gap of 2.9 eV is DD-RSH-CAM's by our DFT code. These values leave out spin–orbit coupling, which narrows the ground state's gap by 0.04 eV. DD-RSH-CAM's share of exact exchange falls from 100% at short range to 17% at long range, which is the inverse of the crystal's electronic permittivity, and is half way between at 0.4 Å.", "As the Fermi level rises through the gap, the defect's charge seems to go from +2 to 0. (+2/0) lies 1.41 eV above the valence-band top and 1.48 eV below the conduction-band bottom. It takes more than one electron at once (negative U), and there the charge +1 lies 0.30 eV higher. No negative state was found to be stable in the gap.", "Counting from the valence-band top, the study from r²SCAN's energies, in HSE06's gap of 2.5 eV, has (+2/0) at 1.14 eV. That puts (+2/0) 1.37 eV below HSE06's conduction-band bottom.", "At a charge of +2, one Sb atom nearby moves 1.0 Å away from the site, and then has 2 O at 2.01 to 2.05 Å and 1 S at 2.46 Å, while one other Sb atom moves 0.5 Å away from the site. At a charge of 0, its 2 nearest Sb (at first 2.48 to 2.54 Å away) move by 0.1 to 0.7 Å inwards.", "At a charge of +2, DD-RSH-CAM leaves a force of 1.2 eV/Å, net of any in the perfect cell, on an atom, so that state might gain up to some tenths of an eV by relaxing.", "No run was made at a negative charge, since the search stops where PBEsol shows no level of the defect's own for more electrons, so such a state isn't ruled out.", "The study in r²SCAN has these doubts, which the hybrid hasn't tested. A separate search, for the crystal's doping limits, found this defect lower, with a formation energy at the valence-band top of 2.85 eV at a charge of −1 and 4.61 eV at −2, though perhaps on another site. So a stable charge or a level may be missing or wrong here."]}, "run_times": {"this_property": ["Our DFT code, r²SCAN DFPT permittivity and Born charges with their ground state (54 atoms, 24 k-points, further k-points of its own for the field's response): 6.2 min on 16 vCPUs (Intel Xeon).", "Our DFT code, RPA@r²SCAN dielectric matrix at one q-point with its ground state (54 atoms, 3 k-points, 4,641 empty bands, 100 eV screening cutoff): 31 min on 16 vCPUs (AMD EPYC).", "Our DFT code, DD-RSH-CAM single point (54 atoms, 5 k-points): 4.2 min on 32 vCPUs (AMD EPYC).", "Our DFT code, DD-RSH-CAM's screened stand-in single point with band energies (54 atoms, 5 k-points, bands at 4 k-points): 10 min on 32 vCPUs (AMD EPYC).", "Our DFT code, HSE06 single point with band energies (54 atoms, 5 k-points, bands at 4 k-points): 12 min on 32 vCPUs (AMD EPYC).", "Our DFT code, r²SCAN single point with band energies (54 atoms, 24 k-points, bands at 4 k-points): 27 s on 16 vCPUs (AMD EPYC).", "Our DFT code, r²SCAN DFPT Γ-point phonons, permittivity and Born charges with their ground state (54 atoms, 24 k-points, further k-points of its own for the field's response): 15 min on 16 vCPUs (AMD EPYC).", "Our DFT code, r²SCAN DFPT Γ-point phonons with their ground state (54 atoms, 60 k-points): 40 min on 16 vCPUs (AMD EPYC).", "pydefect, finite-size charge corrections, 10 runs: 2 to 4 s each on 4 vCPUs (AMD EPYC), summing to 30 s.", "Its runs, timed or not, include those on the perfect crystal, and the semilocal search for the defect's structures."]}}